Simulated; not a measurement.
{"title": "SiHCl₃(g) → SiHCl₂* + Cl*, at the two atoms of the upper terrace's last dimer (bare Si and bare Si) on otherwise H-covered Si(001)-2×1 with rebonded SB steps", "sort": "dissociative adsorption", "process": "epitaxy on Si from the vapour, or its doping, pretreatment or contamination", "equation": "SiHCl₃(g) → SiHCl₂* + Cl*", "surface": "H-covered Si(001)-2×1 with rebonded SB steps: a strip of the top layer, three dimers long, that repeats every eight surface spacings. The steps cross its dimer rows, and the lower terrace's first atoms are bonded to their edges. Each dangling bond bears H, except at the reacting site. The site is the two atoms of the upper terrace's last dimer (Si and Si), which are bare. What it costs to uncover a site isn't counted. In the equation, * marks a group on the surface.", "molecules": ["trichlorosilane"], "series": [{"series": "dissociative adsorption, as the site changes (reaction: SiHCl₃(g) → SiHCl₂* + Cl*; crystal: Si; face: (001)-2×1 with rebonded SB steps; cover of the other sites: H)", "what_changes": "the site", "here": "at the two atoms of the upper terrace's last dimer (bare Si and bare Si)"}, {"series": "dissociative adsorption, as the reaction changes (crystal: Si; face: (001)-2×1 with rebonded SB steps; cover of the other sites: H; at the two atoms of the upper terrace's last dimer (bare Si and bare Si))", "what_changes": "the reaction", "here": "SiHCl₃(g) → SiHCl₂* + Cl*"}], "method": {"slab": "The slab has 7 atomic layers, and was built at the bulk's r²SCAN+rVV10 lattice constants. Its lowest two layers are held, as is the underside's ending of H. The top's reconstruction and cover were chosen, and weren't tested against others. For this record DFT relaxed all but the 128 held atoms of the slab's 294 (Si₂₀₄H₉₀), in a periodic cell of 15.37 by 30.75 Å at 90° (4.73 nm²) that is 27.5 Å high.", "dft": "Plane-wave PAW DFT in our DFT code, with a cutoff of 510 eV (around which the plane waves fade out), the single k-point (0.25, 0.25), Gaussian smearing of 0.02 eV and a dipole correction. Each gas is one molecule in a box, at the same cutoff. Structures were converged on r²SCAN+rVV10's own forces, to 0.03 eV/Å unless a doubt says otherwise, by our optimiser, in which a learned potential only chooses the next point. Each energy is then a single point with a search for lower electronic states, magnetic ones included. The values in HSE06-D3(BJ), rev-vdW-DF2 and RPBE are such single points on r²SCAN+rVV10's structures, and not those methods' own minima or saddles. RPBE has no dispersion term, so can put a state that dispersion binds, as it does a large adsorbed molecule, far too high.", "search": "Paths were searched with the potential PET-MAD (PET-MAD-S 1.6, learned from r²SCAN without spin), with D3(BJ) added. From 2 choices of reacting atoms it relaxed 112 poses with the bonds half made, tried to climb from 16 of them to saddles, and drove the bonds from 10 other starts, and found 10 paths, repeats included. 3 of the lowest paths were then tried in DFT. The record gives one that runs downhill from the gas if there is one, and otherwise the lowest, preferring those without side reactions. Each saddle has a negative curvature in DFT, and was followed down on both sides. A lower path, or another reaction altogether, may exist. Any barrier between the gas and the path's start wasn't searched for in DFT.", "clusters": "A value “on a cluster” is the slab's in HSE06-D3(BJ), plus the named method's less HSE06-D3(BJ)'s on H13Cl3Si10, which is cut from each structure around the reacting atoms, with H on its 12 cut bonds. A gas is its own cluster. Those runs are our DFT code's, all-electron and scalar-relativistic, with the functionals in x2c-TZVPPall with added diffuse functions, and with no counterpoise correction. Whatever the cluster leaves out, such as most of a molecule's binding by dispersion, stays the hybrid's. As a test of the cut, the change from r²SCAN+rVV10 to HSE06-D3(BJ) in the reaction energy differs by 0.04 eV between cluster and slab, or 2% of that value.", "zero_point_terms": "They are harmonic, from the vibrations of 11 atoms at and around the reacting bonds, with all the others held. Each is for r²SCAN+rVV10's own states, and needn't suit a method whose value is between others."}, "known_errors": ["This sort of step missed our check against measurements. Against 3 measured activation energies of hydrides' and HCl's sticking on Si(001) and Ge(001), with zero-point terms added and the lowest of our mechanisms for each, r²SCAN+rVV10 was off by 0.33 eV on average (98% of their mean size), and too low in each. On the same structures the error was 0.26 eV (77%) in HSE06-D3(BJ), 0.21 eV (62%) in rev-vdW-DF2, 0.19 eV (57%) in RPBE. An apparent activation energy of sticking is only a rough measure of the saddle's energy from the gas.", "In 94 random steps of this kind, a second search with two to four times the tries found a path more than 0.1 eV lower, or one with no barrier, in 6, where barriers averaged 1.0 eV. Six slower ones hadn't ended, and neither search can find a mechanism that wasn't among its routes.", "On our structures, mostly of non-metals, VASP's single points repeated 133 of r²SCAN+rVV10's barriers to 0.008 eV on average (1% of their mean size), and 159 reaction energies to 0.012 eV (1%). A finer k-mesh moved such values by under 0.01 eV on average (under 1%), and by 0.17 eV at most.", "Energies are electronic ones, extrapolated to no smearing, with no zero-point, thermal or entropy terms and no spin–orbit coupling. They hold for this slab and coverage, and the slab's size wasn't varied for this case."], "doubts": ["Some of these results are doubtful; see the notes after them."], "reacting_bonds": {"site_and_mechanism": "SiHCl₂ goes to a surface Si atom and Cl to the other", "bonds_to_form": ["Si295–Si4", "Cl296–Si3"], "bonds_to_break": ["Si295–Cl296"]}, "outcome": "One saddle was found on the path.", "values": [{"quantity": "barrier", "definition": "The energy of the saddle less that of the adsorbed complex. The path itself starts 0.04 eV above the latter, and no barrier between those two was calculated.", "eV": {"r²SCAN+rVV10": 0.25, "HSE06-D3(BJ)": 0.23, "rev-vdW-DF2": 0.2, "RPBE": 0.17, "ωB97M-V on a cluster": null}, "agreement": "The slab's 3 methods with dispersion span 0.05 eV, or 20% of r²SCAN+rVV10's value.", "zero_point_term_to_add_eV": {"r²SCAN+rVV10": -0.01}}, {"quantity": "saddle's energy from the gas", "definition": "The energy of the saddle less that of the reactants apart. It's negative where the saddle lies below the gas's level.", "eV": {"r²SCAN+rVV10": -0.08, "HSE06-D3(BJ)": -0.27, "rev-vdW-DF2": -0.12, "RPBE": 0.43, "ωB97M-V on a cluster": -0.23}, "agreement": "The slab's 3 methods with dispersion agree on the sign, and span 0.19 eV. RPBE, without dispersion, has the opposite sign to r²SCAN+rVV10.", "zero_point_term_to_add_eV": {"r²SCAN+rVV10": -0.01}}, {"quantity": "reverse barrier", "definition": "The energy of the saddle less that of the path's end.", "eV": {"r²SCAN+rVV10": 2.25, "HSE06-D3(BJ)": 2.26, "rev-vdW-DF2": 2.09, "RPBE": 2.11, "ωB97M-V on a cluster": 2.26}, "agreement": "The slab's 3 methods with dispersion span 0.17 eV, or 8% of r²SCAN+rVV10's value.", "zero_point_term_to_add_eV": {"r²SCAN+rVV10": -0.03}}, {"quantity": "largest rise", "definition": "Each method's own largest rise from one state to a later one, between the reactants and the products, among the states that it calculated. In r²SCAN+rVV10 it's from the adsorbed complex to the saddle.", "eV": {"r²SCAN+rVV10": 0.25, "HSE06-D3(BJ)": 0.23, "rev-vdW-DF2": 0.2, "RPBE": 0.43, "ωB97M-V on a cluster": null}, "agreement": "The slab's 3 methods with dispersion span 0.05 eV, or 20% of r²SCAN+rVV10's value.", "zero_point_term_to_add_eV": {"r²SCAN+rVV10": -0.01}}, {"quantity": "adsorption energy", "definition": "The energy of the adsorbed complex less that of the reactants apart. It's negative where the gas binds, before it reacts. Only places near the reacting sites were searched.", "eV": {"r²SCAN+rVV10": -0.34, "HSE06-D3(BJ)": -0.5, "rev-vdW-DF2": -0.32, "RPBE": 0.26, "ωB97M-V on a cluster": null}, "agreement": "The slab's 3 methods with dispersion agree on the sign, and span 0.18 eV, or 53% of r²SCAN+rVV10's value. RPBE, without dispersion, has the opposite sign to r²SCAN+rVV10.", "zero_point_term_to_add_eV": {"r²SCAN+rVV10": 0.0}}, {"quantity": "reaction energy", "definition": "The energy of the path's end less that of the reactants apart. It's negative where the step releases energy. The product is the minimum in which this path ends, and may not be the lowest.", "eV": {"r²SCAN+rVV10": -2.33, "HSE06-D3(BJ)": -2.53, "rev-vdW-DF2": -2.22, "RPBE": -1.68, "ωB97M-V on a cluster": -2.49}, "agreement": "The slab's 3 methods with dispersion agree on the sign, and span 0.31 eV, or 13% of r²SCAN+rVV10's value. RPBE, without dispersion, has the same sign as r²SCAN+rVV10.", "zero_point_term_to_add_eV": {"r²SCAN+rVV10": 0.02}}], "rate_constants": {"about": "log₁₀ of rates in s⁻¹ over one saddle at one site, by harmonic transition-state theory. Each takes its method's energies, and r²SCAN+rVV10's quantum vibrations of the atoms that the zero-point terms cover, with those under 50 cm⁻¹ raised to that. The spread is that of the methods with dispersion. It isn't the whole error, since tunnelling, other paths, anharmonic motion and the other atoms' entropy are left out. None is given where a barrier is too low for the theory, or from a molecule that the method binds by under 3kT. They haven't been checked against measurements, and aren't rates of growth or etching.", "tables": [{"of": "From the gas over the saddle. It's for a free site and an ideal gas at 1 Torr, and holds while adsorbed molecules mostly desorb again. None is given where they would mostly fill the site.", "rates": [{"celsius": 400, "log10_per_second": {"r²SCAN+rVV10": 1.2, "HSE06-D3(BJ)": 2.5, "rev-vdW-DF2": 1.4, "RPBE": -2.7, "ωB97M-V on a cluster": 2.2}, "spread_in_decades": 1.3}, {"celsius": 600, "log10_per_second": {"r²SCAN+rVV10": 1.2, "HSE06-D3(BJ)": 2.3, "rev-vdW-DF2": 1.4, "RPBE": -1.7, "ωB97M-V on a cluster": 2.1}, "spread_in_decades": 1.1}, {"celsius": 800, "log10_per_second": {"r²SCAN+rVV10": 1.3, "HSE06-D3(BJ)": 2.2, "rev-vdW-DF2": 1.5, "RPBE": -1.1, "ωB97M-V on a cluster": 2.0}, "spread_in_decades": 0.9}, {"celsius": 1000, "log10_per_second": {"r²SCAN+rVV10": 1.4, "HSE06-D3(BJ)": 2.1, "rev-vdW-DF2": 1.5, "RPBE": -0.7, "ωB97M-V on a cluster": 2.0}, "spread_in_decades": 0.7}]}, {"of": "From the adsorbed complex over the saddle. The molecule can desorb instead, so this doesn't rank gases by how readily they react.", "rates": [{"celsius": 400, "log10_per_second": {"r²SCAN+rVV10": 9.7, "HSE06-D3(BJ)": 9.8, "rev-vdW-DF2": 10.1, "RPBE": null}, "spread_in_decades": 0.4}, {"celsius": 600, "log10_per_second": {"r²SCAN+rVV10": 10.1, "HSE06-D3(BJ)": 10.2, "rev-vdW-DF2": 10.4, "RPBE": null}, "spread_in_decades": 0.3}, {"celsius": 800, "log10_per_second": {"r²SCAN+rVV10": 10.4, "HSE06-D3(BJ)": 10.5, "rev-vdW-DF2": 10.6, "RPBE": null}, "spread_in_decades": 0.2}, {"celsius": 1000, "log10_per_second": {"r²SCAN+rVV10": 10.5, "HSE06-D3(BJ)": 10.6, "rev-vdW-DF2": null, "RPBE": null}}]}, {"of": "Backwards from the path's end over the saddle.", "rates": [{"celsius": 400, "log10_per_second": {"r²SCAN+rVV10": -4.1, "HSE06-D3(BJ)": -4.2, "rev-vdW-DF2": -2.9, "RPBE": -3.0, "ωB97M-V on a cluster": -4.2}, "spread_in_decades": 1.3}, {"celsius": 600, "log10_per_second": {"r²SCAN+rVV10": -0.2, "HSE06-D3(BJ)": -0.3, "rev-vdW-DF2": 0.7, "RPBE": 0.6, "ωB97M-V on a cluster": -0.3}, "spread_in_decades": 1.0}, {"celsius": 800, "log10_per_second": {"r²SCAN+rVV10": 2.2, "HSE06-D3(BJ)": 2.1, "rev-vdW-DF2": 2.9, "RPBE": 2.8, "ωB97M-V on a cluster": 2.1}, "spread_in_decades": 0.8}, {"celsius": 1000, "log10_per_second": {"r²SCAN+rVV10": 3.8, "HSE06-D3(BJ)": 3.8, "rev-vdW-DF2": 4.5, "RPBE": 4.4, "ωB97M-V on a cluster": 3.8}, "spread_in_decades": 0.7}]}]}, "notes": ["ωB97M-V on a cluster gave no energy for the adsorbed complex. A closed shell or a doublet on the cluster can't stand for the slab's spin."], "states": {"about": "All of these are r²SCAN+rVV10's, unless a key names another method. An atom's number is its place in the cell, and a bonded neighbour is any atom within about 1.3 times the sum of the covalent radii, which at a saddle can be a mere contact. Energies count from the surface before the step, with any arriving gas far away. An imaginary wavenumber is from DFT's curvature along a direction that the optimiser's model gave, so its size is a lower limit. Stiff vibrations are the harmonic ones above 1300 cm⁻¹, of the atoms around the reacting bonds alone. Bader's charges are left out where their basins were doubtful, and on a slab with covalent bonds between like atoms, where their signs can mislead. Löwdin's are on another scale, and are too positive by the electrons that their orbitals miss, as their mean shows. Atoms' moments are Hirshfeld's. A slab's gap and edges are those of the whole thin slab at its k-points, surface states and underside included, so they aren't the material's own. Those points omit Γ, so they can overstate even the slab's gap, and serve only to compare states. Where a molecule has no bound empty level, its LUMO is a state of its box. The dipole is the whole cell's, and is positive where its positive end is on top.", "in_order": [{"state": "the surface before the step", "is": "a minimum", "bonded_neighbours_Å": {"Si3": "Si4 2.25, Si27 2.40, Si31 2.41", "Si4": "Si3 2.25, Si32 2.42, Si28 2.43"}, "loewdin_charges_e": {"Si3": 0.1, "Si4": -0.06, "mean of all atoms": 0.04}, "moments_muB": {"cell": 0.0, "Si4": -0.17, "Si3": 0.15}, "gap_eV": {"r²SCAN+rVV10": 0.88, "HSE06-D3(BJ)": 1.2}, "band_edges_from_the_vacuum_eV": {"r²SCAN+rVV10": {"highest_filled": -4.82, "lowest_empty": -3.94}, "HSE06-D3(BJ)": {"highest_filled": -4.94, "lowest_empty": -3.75}}, "dipole_e_Å": 0.43}, {"state": "the arriving gas", "is": "a molecule of SiHCl₃", "lengths_Å": {"Si295–Cl296": 2.03}, "stiff_vibrations_per_cm": [2303], "bonded_neighbours_Å": {"Si295": "H299 1.47, Cl298 2.03, Cl296 2.03, Cl297 2.03", "Cl296": "Si295 2.03"}, "loewdin_charges_e": {"Si295": 1.09, "Cl296": -0.22, "mean of all atoms": 0.07}, "homo_lumo_gap_eV": {"r²SCAN+rVV10": 7.45, "HSE06-D3(BJ)": 8.21}}, {"state": "the adsorbed complex", "is": "a minimum off the path, the lowest that was found with the gas whole, which may lie at another site", "energy_eV": -0.34, "lengths_Å": {"Si295–Cl296": 2.03, "Si295–H269": 3.11, "Si295–Si4": 3.99}, "stiff_vibrations_per_cm": [2277], "bonded_neighbours_Å": {"Si4": "Si3 2.26, Si28 2.40, Si32 2.41", "H269": "Si1 1.49", "Si295": "H299 1.47, Cl296 2.03, Cl297 2.03, Cl298 2.03", "Cl296": "Si295 2.03"}, "loewdin_charges_e": {"Si4": 0.04, "H269": -0.06, "Si295": 1.06, "Cl296": -0.2, "mean of all atoms": 0.04}, "moments_muB": {"cell": 0.0, "Si3": 0.32, "Si4": -0.28}, "gap_eV": {"r²SCAN+rVV10": 0.9, "HSE06-D3(BJ)": 1.21}, "dipole_e_Å": 0.34}, {"state": "the path's start", "is": "a minimum", "energy_eV": -0.3, "lengths_Å": {"Si295–Si4": 4.16, "Cl296–Si3": 3.46, "Si295–Cl296": 2.04}}, {"state": "the saddle", "is": "a saddle", "energy_eV": -0.08, "lengths_Å": {"Si295–Si4": 3.11, "Cl296–Si3": 2.46, "Si295–Cl296": 2.15}, "angles_deg": {"Cl296–Si295–Si4": 81, "Si295–Cl296–Si3": 100}, "imaginary_wavenumber_per_cm": 111, "stiff_vibrations_per_cm": [2325], "bonded_neighbours_Å": {"Si3": "Si4 2.36, Si27 2.41, Si31 2.45, Cl296 2.46", "Si4": "Si3 2.36, Si28 2.46, Si32 2.48", "Si295": "H299 1.46, Cl298 2.04, Cl297 2.07, Cl296 2.15", "Cl296": "Si295 2.15, Si3 2.46"}, "loewdin_charges_e": {"Si3": 0.26, "Si4": -0.2, "Si295": 1.0, "Cl296": -0.09, "mean of all atoms": 0.04}, "gap_eV": {"r²SCAN+rVV10": 1.07, "HSE06-D3(BJ)": 1.46}, "dipole_e_Å": 0.42}, {"state": "the path's end", "is": "a minimum", "energy_eV": -2.33, "lengths_Å": {"Si295–Si4": 2.33, "Cl296–Si3": 2.08, "Si295–Cl296": 3.96}, "stiff_vibrations_per_cm": [2213], "bonded_neighbours_Å": {"Si3": "Cl296 2.08, Si4 2.43, Si27 2.43, Si31 2.46", "Si4": "Si295 2.33, Si3 2.43, Si28 2.44, Si32 2.46", "Si295": "H299 1.48, Cl298 2.05, Cl297 2.06, Si4 2.33", "Cl296": "Si3 2.08"}, "loewdin_charges_e": {"Si3": 0.39, "Si4": -0.03, "Si295": 0.81, "Cl296": -0.23, "mean of all atoms": 0.04}, "gap_eV": {"r²SCAN+rVV10": 1.41, "HSE06-D3(BJ)": 1.84}, "dipole_e_Å": 0.08}]}, "structures": {"about": "Positions in Å of the reacting groups and the atoms that hold them, with the vacuum along +z. The slab is periodic in its plane, so two bonded atoms may be printed a cell apart. The minima and saddles are r²SCAN+rVV10's.", "the path's start": "Si3 8.64 15.08 14.45; Si4 10.86 15.08 14.95; Si27 7.73 13.05 13.57; Si28 11.47 13.14 13.59; Si31 7.80 17.25 13.80; Si32 11.41 17.17 13.82; Si295 8.74 13.78 18.29; Cl296 7.06 14.62 17.49; Cl297 8.34 13.20 20.19; Cl298 9.28 12.16 17.19; H299 9.83 14.77 18.29", "the saddle": "Si3 8.60 15.07 14.59; Si4 10.91 15.05 15.07; Si27 7.73 13.07 13.56; Si28 11.48 13.16 13.59; Si31 7.80 17.23 13.77; Si32 11.41 17.14 13.83; Si295 9.75 14.38 17.87; Cl296 7.98 15.21 16.97; Cl297 8.93 14.08 19.74; Cl298 10.09 12.50 17.19; H299 10.83 15.32 18.15", "the path's end": "Si3 8.38 15.06 14.87; Si4 10.81 15.07 14.87; Si27 7.74 13.12 13.56; Si28 11.47 13.12 13.56; Si31 7.80 17.19 13.80; Si32 11.42 17.19 13.80; Si295 11.60 15.05 17.06; Cl296 7.64 15.06 16.82; Cl297 10.83 16.64 18.12; Cl298 11.07 13.29 17.98; H299 13.07 15.15 17.15"}, "notes_on_the_results": {"doubts": ["In at least one state a bare dimer is flat, with opposed spins, where the clean face's are buckled. "]}, "run_times": ["relaxations with the learned potential PET-MAD and D3(BJ) (294 atoms): 118 s on 8 vCPUs (AMD EPYC).", "search for the step's paths with the learned potential PET-MAD and D3(BJ) (299 atoms): 3,984 s on 16 vCPUs (AMD EPYC).", "r²SCAN+rVV10 relaxation in our DFT code, with the learned potential PET-MAD choosing the steps, 2 runs (294 atoms): 237 to 289 s each on 16 vCPUs (AMD EPYC).", "a run of our DFT code that needed more memory, 2 runs (294 atoms): 189 to 251 s each on 16 vCPUs (AMD EPYC).", "r²SCAN+rVV10 single point in our DFT code, with a search for lower electronic states, 8 runs (294 to 299 atoms): 336 to 1,116 s each on 32 vCPUs (AMD EPYC).", "r²SCAN+rVV10 relaxation of a molecule in our DFT code, with the learned potential PET-MAD choosing the steps (5 atoms): 15 s on 8 vCPUs (AMD EPYC).", "r²SCAN+rVV10 single point of a molecule in our DFT code, with a search for lower electronic states (5 atoms): 18 s on 8 vCPUs (AMD EPYC).", "r²SCAN+rVV10 search for saddles and their ends in our DFT code, with the learned potential PET-MAD choosing the steps (299 atoms): 3,656 s on 32 vCPUs (AMD EPYC).", "r²SCAN+rVV10 relaxation in our DFT code, with the learned potential PET-MAD choosing the steps, 3 runs (299 atoms): 906 to 1,387 s each on 32 vCPUs (AMD EPYC).", "rev-vdW-DF2 single point of a molecule in our DFT code, with a search for lower electronic states (5 atoms): 12 s on 8 vCPUs (AMD EPYC).", "RPBE single point of a molecule in our DFT code, with a search for lower electronic states (5 atoms): 7 s on 8 vCPUs (AMD EPYC).", "HSE06-D3(BJ) single point of a molecule in our DFT code, with a search for lower electronic states (5 atoms): 16 s on 8 vCPUs (AMD EPYC).", "rev-vdW-DF2 single point in our DFT code, with a search for lower electronic states (294 atoms): 300 s on 32 vCPUs (AMD EPYC).", "RPBE single point in our DFT code, with a search for lower electronic states (294 atoms): 329 s on 32 vCPUs (AMD EPYC).", "HSE06-D3(BJ) single point in our DFT code, with a search for lower electronic states (294 atoms): 73 s on one H200.", "rev-vdW-DF2 single points on 3 structures in our DFT code, with a search for lower electronic states (299 atoms): 678 s on 32 vCPUs (AMD EPYC).", "RPBE single points on 3 structures in our DFT code, with a search for lower electronic states (299 atoms): 645 s on 32 vCPUs (AMD EPYC).", "HSE06-D3(BJ) single points on 3 structures in our DFT code, with a search for lower electronic states (299 atoms): 164 s on one H200.", "r²SCAN+rVV10 force constants by finite differences in our DFT code (299 atoms): 11,111 s on 32 vCPUs (AMD EPYC).", "r²SCAN+rVV10 force constants by finite differences in our DFT code, 3 runs (294 to 299 atoms): 1,697 to 3,259 s each on 16 vCPUs (AMD EPYC).", "r²SCAN+rVV10 force constants by finite differences in our DFT code (5 atoms): 65 s on 8 vCPUs (AMD EPYC).", "single points of a molecule or a capped cluster in HSE06-D3(BJ), ωB97M-V, r²SCAN+rVV10, in a triple-zeta basis, in our DFT code, 4 runs (5 to 26 atoms): 5 to 64 s each on 8 vCPUs (AMD EPYC)."]}